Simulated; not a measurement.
{"formula": "PtSbTe4", "space_group": "P2/m", "property": "Mössbauer parameters", "of": {"nucleus": "121Sb"}, "method": {"name": "r²SCAN+rVV10", "program": "dft", "known_error": "In our tests its isomer shifts missed 16 measured ones by 0.5 mm/s on average, and its quadrupole couplings missed 83 measured ones of various elements, three of them Sb's, by 10% in the median."}, "notes": ["The parameters are for atoms at rest. Velocities are for the γ ray of 37.13 keV. The coupling is eQVzz, for the ground level's tabulated quadrupole moment Q of −543 mb (Stone, IAEA, INDC(NDS)-0833, 2021).", "The isomer shift is against InSb, from the density at the nucleus by a straight line that is fitted to the measured shifts of 16 sites. In our tests that line put InSb itself at +0.47 mm/s, and not at zero. How well it ranks similar crystals hasn't been tested.", "Spin–orbit coupling is left out, which can move the gradients at and beside Pt, Sb and Te. In our tests it moved some heavy elements' by next to nothing, and Bi's in Bi₂Se₃ by over half."], "structure": {"cell": {"a": 5.769, "b": 4.106, "c": 7.177, "beta": 90.77}, "sites": [["Pt", "1a", 0, 0, 0], ["Sb", "1f", 0, 0.5, 0.5], ["Te", "2m", 0.2904, 0, 0.3076], ["Te", "2n", 0.2565, 0.5, 0.8644]], "relaxed_in": "r²SCAN+rVV10", "starting_structure": "a calculated one from the Alexandria database"}, "values": {"sites": {"Sb": {"isomer_shift_mm_per_s": -4.11, "quadrupole_coupling_mm_per_s": -3.08, "Vzz_1e21_V_per_m2": 7.02, "asymmetry": 0.78, "Vzz_axis": "at 79° to its shortest bond (to Te)"}}}, "ground_state": {"method": "r²SCAN+rVV10", "program": "dft", "energy_above_hull_meV_per_atom": 59, "magnetic_order": "none"}, "notes_on_the_results": {"notes": ["By Löwdin's projections, Sb's valence shell holds 1.83 s and 2.86 p electrons, of which the p orbital along the axis of Vzz holds 0.92 electrons, and the two across it 0.97 each on average. These counts move charge from anions to cations, so they compare only between sites with like neighbours, and to about 0.03 electron. In our tests an imbalance of under 0.2 electron followed the gradient poorly. In a few test crystals an s electron was worth about −19 mm/s of shift, and a p electron +1."]}, "run_times": {"this_property": ["r²SCAN+rVV10 single point with electric field gradients, 2 runs (6 atoms): 17 s (1,056 k-points) and 24 s (2,240 k-points) on 16 vCPUs (AMD EPYC).", "r²SCAN+rVV10 single point (6 atoms, 540 k-points): 17 s on 16 vCPUs (AMD EPYC).", "Together these used 15 vCPU-minutes."]}}